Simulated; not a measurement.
{"formula": "GeF3", "space_group": "Fm-3m", "property": "Bader charges", "method": {"name": "r²SCAN, with Bader's analysis of the density", "program": "our DFT code", "known_error": "In our tests on over 100 crystals, our DFT code's and VASP's mean charges of an element differed by 0.01 e in the median, and by about 0.3 e at most, in perchlorates, where our DFT code's match a calculation with all the electrons."}, "notes": ["Sites are numbered by element in the order of the structure's list, and are given only where an element's atoms differ by 0.05 e or more.", "A Bader charge is not an oxidation state: in a salt it's usually smaller, and in an alloy it also counts how the atoms share the space.", "Our own script averages the atoms' charges, and gives any maximum of the density on a bond between two like atoms of a non-metal or metalloid to those atoms.", "The remaining notes are on the crystal's structure and ground state.", "The gap of a halide in r²SCAN is typically 25 to 35% too narrow, by our tests."], "caution": "The crystal's structure or ground state is in some doubt; see the notes after the results.", "values": {"mean_charges_e": {"Ge": 2.25, "F": -0.75}, "charges_of_unlike_sites_e": {"Ge1": 2.81, "Ge2": 1.69}, "mean_basin_volumes_Å3": {"Ge": 9.8, "F": 15.9}}, "structure": {"cell": {"a": 8.053}, "sites": [["Ge", "4a", 0, 0, 0], ["Ge", "4b", 0.5, 0.5, 0.5], ["F", "24e", 0.2241, 0, 0]], "relaxed_in": "r²SCAN", "starting_structure": "a calculated one, made by putting other elements into a structure from the Materials Project or the Crystallography Open Database and relaxing it with the learned potential PET-OMat"}, "ground_state": {"method": "r²SCAN", "program": "our DFT code", "energy_above_hull_meV_per_atom": 34, "magnetic_order": "none"}, "notes_on_the_results": {"notes": ["The basins leave out 12% of the cell, where the density is under 0.001 electrons per bohr³.", "The remaining notes are on the crystal's structure and ground state.", "Only estimates put some other structures of this formula higher, so one may still be lower. They rest partly on a stored DFT result in our DFT code's r²SCAN+rVV10, shifted by a fit to the scale of our DFT code's r²SCAN, and partly on a structure that a learned potential relaxed, and DFT didn't."]}, "run_times": {"this_property": ["Our DFT code, r²SCAN single point with Bader charges (8 atoms, 7×7×7 k-mesh): 5 s on 4 vCPUs (AMD EPYC)."]}}